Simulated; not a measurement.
{"formula": "Nb6FeSn", "space_group": "Pm-3", "property": "magnetic ground state among collinear orders", "method": {"name": "r²SCAN", "program": "dft", "known_error": "On metals of V to Ni other than oxides and halides in our tests, it told rightly whether a magnet has a net moment or is an antiferromagnet in 82 of 96, made strong magnets' net moments 14% too large on average, and gave moments to 13 of 22 that have no magnetic order. Its competing phases and elements may have used any of our builds. Put on one zero, their energies agreed within 0.13 meV per atom in nine of ten, but about one magnetic run in fifty ended in another state."}, "notes": ["The moments are spins alone, and a site's is that within a sphere whose radius is about 0.4 of its atom's shortest bond.", "The values with spin–orbit coupling rest on a further run, with no atom moved and the spins started along c. All the others leave it out.", "r²SCAN puts the magnetic metals Cr, Fe and Co too low in energy beside many of their compounds, so one that has been made can seem unstable, most of all where that element is among its competing phases.", "Plain r²SCAN's moments in the antiferromagnetic metals that we tested were about right where the measured ones are large, but 1 to 2 μB too high where those are about 2 μB or less. Plain r²SCAN also gives moments, small or large, to many metals that have no magnetic order."], "caution": "Some of these results are doubtful; see the notes after them.", "structure": {"cell": {"a": 5.21}, "sites": [["Nb", "6f", 0.2396, 0, 0.5], ["Fe", "1a", 0, 0, 0], ["Sn", "1b", 0.5, 0.5, 0.5]], "relaxed_in": "r²SCAN", "starting_structure": "a calculated one from the Alexandria database"}, "values": {"magnetic_order": "antiferromagnetic", "kind_of_order_is_decided_in_this_method": true, "net_moment_μB_per_formula_unit": 0.0, "site_moments_μB": {"Fe": [2.76, -2.76]}, "with_spin_orbit": {"sizes_of_spin_moments_μB": {"Fe": 2.76}}, "without_it_on_the_same_k_points": {"sizes_of_spin_moments_μB": {"Fe": 2.77}}, "list_of_orders": [{"order": "the ground state's order (spins opposed in 2/3 of the Fe–Fe pairs at 5.21 Å)", "energy_meV_per_magnetic_atom": -67}, {"order": "spins opposed in all of the Fe–Fe pairs at 5.21 Å", "energy_meV_per_magnetic_atom": -58}, {"order": "spins opposed in 1/3 of the Fe–Fe pairs at 5.21 Å", "energy_meV_per_magnetic_atom": -27}, {"order": "parallel spins", "energy_meV_per_magnetic_atom": 0}]}, "ground_state": {"method": "r²SCAN", "program": "dft", "energy_above_hull_meV_per_atom": 50}, "notes_on_the_results": {"notes": ["By their coarse meshes of k-points, the list's energies can be several meV off.", "Spins are opposed in 2/3 of the Fe–Fe pairs at 5.21 Å and in 2/3 at 7.37 Å. The spins form alternating (110) layers, 3.7 Å apart.", "This is the lowest state found from five collinear starts. The list's distances and energies, per Fe, are from rougher runs with fewer k-points, on the structure relaxed from parallel spins. With the two compared states relaxed and with the full k-points, this state lies 65 meV per Fe below parallel spins. The list leaves out the state without moments, which lies at +469."]}}